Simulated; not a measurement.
{"title": "Diffusion of Si through hexagonal NbN, by Nb vacancies", "series": ["Guests in hexagonal NbN, on the Nb site", "Si in conducting nitrides, on a metal's site"], "method": "Plane-wave PAW DFT in our DFT code, in a neutral periodic cell of the ideal crystal, of fixed size, at 0 K, with no zero-point energy or spin–orbit coupling. The learned potential PET-OMat-S 1.0 proposed starting structures, and gives none of the values. r²SCAN relaxed them with quicker settings: a 2×2×2 k-mesh, a smearing of 0.2 eV, coarser grids, larger cores for a host's late metals, and plane waves that fade out around 390 eV. r²SCAN's energies are single points at those structures, on a 6×6×6 mesh (interpolated from a coarser one) with that cutoff at 510 eV and a search for lower electronic and magnetic states, and are extrapolated from a smearing of 0.1 eV to none. PBEsol, RPBE and optB86b-vdW gave single points on the coarse mesh, with spin only where r²SCAN has moments and with those structures stretched to each one's own lattice, and take r²SCAN's correction for the mesh. HSE06 did likewise at r²SCAN's lattice, for r²SCAN's lowest form and highest saddle alone, though a hybrid on so coarse a mesh is unreliable in a conductor.", "search": "The potential found 10 forms and tried 62 paths between them. r²SCAN then made 9 relaxations, screened the saddles that could matter by single points, and made 5 climbing-image elastic bands, from bent starts. No saddle's vibrations were calculated. The search allows one vacancy, within 5.2 Å of the guest, and at most one host atom on a wrong site, so it leaves out clusters of vacancies. This is diffusion through the perfect lattice, while in a real film grain boundaries are often much faster.", "definitions": "The migration barrier is the highest saddle of the lowest path found on which the guest can travel without end, over the defect's lowest form. The pair has to travel as a whole, so the vacancy must also get round the guest, or leave it and come back. A binding energy is positive where the two attract. The activation energies are the highest saddle over the lone guest on its site, with and without the cost of making the vacancy, and hold at low temperature while few guests are paired. But where a vacancy costs less than the binding energy, most guests on these sites are paired in equilibrium, so the one with equilibrium vacancies counts from the pair, and equals the migration barrier. Clusters aren't allowed for. A guest that prefers another sort of site has to pay that difference too. A removed host atom goes to a reservoir at either of two limits. Each is where the host meets that pure element (body-centred cubic Nb; N₂ gas) or, if that comes first, where the other element's vacancies cost nothing. Each method has its own limits, which are named as in r²SCAN. These are outer bounds, which ignore antisites, the host's other compounds and any that the guest would form. A relaxation volume is by how much the defect would swell the crystal at a fixed shape (which the bulk modulus also assumes), and directions are on the conventional cell's three axes.", "known_errors": "Against measurements, the main method's activation energies with equilibrium vacancies, taken at a pure element's chemical potential or midway between the two and not at these records' narrower limits, were 51% off on average (2.25 eV, and at worst 101% too high, for Mo in MoSi₂) for 10 cases in TiC, ZrC, NbC, NiAl, MoSi₂, TiSi₂, CoSi₂ and TiN, and 9 were too high. That misses our mark for the values. The other functionals erred alike. The cell's size and the search's limits explain a part. The rest, which wasn't tested, is probably that real samples are off stoichiometry, and diffuse by clusters of defects or along boundaries. So diffusion in a real film may be many decades faster. The barrier wasn't checked apart from the other terms. In tests, a final mesh 1.6 times as dense moved 9 barriers by 0.01 eV on average (0.4% of their size, and 0.03 eV at most), and 21 vacancies' formation energies by 0.03 eV on average (1.4% of their size, and 0.13 eV at most). Cells of twice the size moved 14 barriers by 0.09 eV on average (3.0% of their size, and 0.39 eV at most), and 12 vacancies' formation energies by 0.07 eV on average (2.3% of their size, and 0.29 eV at most). VASP in our DFT code's place moved 7 barriers by 0.01 eV on average (0.3% of their size, and 0.02 eV at most), and 4 vacancies' formation energies by 0.01 eV on average (0.3% of their size, and 0.02 eV at most). The search can miss a lower path or form. Of 53 routes that a test searched again, twice as hard and with other potentials, 4 ended with a saddle or a resting form over 0.1 eV lower, and 2 with one that much higher, by up to 23% of the barrier. Binding energies are less sure in proportion. The denser mesh moved 7 of them by 0.03 eV on average (9% of their size, and 0.06 eV at most), and the larger cells moved 10 by 0.04 eV (10%, and 0.14 eV at most).", "host": {"name": "hexagonal NbN", "structure": "WC type", "space_group": "P-6m2 (187)", "r²SCAN lattice constants, Å": [2.953, 2.953, 2.876], "r²SCAN bulk modulus, GPa": 332, "supercell": "128 sites, at least 11.5 Å from their images", "formation energy, eV per atom": {"r²SCAN": -1.33, "PBEsol": -1.33, "RPBE": -0.95, "optB86b-vdW": -1.34}, "r²SCAN mean Bader charges, e": {"Nb": 1.59, "N": -1.59}, "r²SCAN chemical potentials, in eV from the pure elements'": {"Nb-rich": {"Nb": 0.0, "N": -2.66}, "N-rich": {"Nb": -2.66, "N": 0.0}}}, "values": {"migration barrier, eV": {"r²SCAN": 3.44, "PBEsol": 3.31, "RPBE": 3.03, "optB86b-vdW": 3.33, "HSE06": 3.21}, "vacancy's formation energy, eV": {"against pure Nb": {"r²SCAN": 3.69, "PBEsol": 3.69, "RPBE": 3.07, "optB86b-vdW": 3.71}, "Nb-rich": {"r²SCAN": 3.69, "PBEsol": 3.69, "RPBE": 3.07, "optB86b-vdW": 3.71}, "N-rich": {"r²SCAN": 1.03, "PBEsol": 1.03, "RPBE": 1.17, "optB86b-vdW": 1.04}}, "activation energy with equilibrium vacancies, eV": {"Nb-rich": {"r²SCAN": 5.64, "PBEsol": 5.88, "RPBE": 4.96, "optB86b-vdW": 5.8}, "N-rich": {"r²SCAN": 3.44, "PBEsol": 3.31, "RPBE": 3.05, "optB86b-vdW": 3.33}}, "binding energy of the lowest pair, eV": {"r²SCAN": 1.49, "PBEsol": 1.12, "RPBE": 1.15, "optB86b-vdW": 1.25}, "activation energy at a fixed concentration of vacancies, eV": {"r²SCAN": 1.95, "PBEsol": 2.19, "RPBE": 1.88, "optB86b-vdW": 2.08}, "r²SCAN binding energy of a pair 5.11 Å apart, partly with the quicker settings, eV": 0.05, "the path's highest hop that moves the guest": {"in which": "an atom of Nb moves 3.05 Å and the guest moves 1.62 Å", "its top over the lowest pair, eV": {"r²SCAN": 3.44, "PBEsol": 3.31, "RPBE": 3.03, "optB86b-vdW": 3.33, "HSE06": 3.21}}, "directions": "That barrier is for travel within the (0 0 1) plane or any equivalent. A vacancy that goes further than 5.2 Å from the guest wasn't tried, and might open more directions at that barrier.", "migration barrier in all three dimensions (an upper bound), eV": {"r²SCAN": 3.99, "PBEsol": 3.86, "RPBE": 3.63, "optB86b-vdW": 3.87}, "agreement": "r²SCAN, PBEsol, RPBE and optB86b-vdW put the migration barrier from 3.03 to 3.44 eV, a spread of 12% of r²SCAN's value."}, "rates": {"about": "Each is log₁₀ of a rate in s⁻¹, as ν exp(−E/kT) with that functional's energy. ν is 3.9 THz, the frequency in a sine-shaped well of the limiting hop's r²SCAN height, length and mass. That leaves out the entropy and the number of equivalent hops, which can add two or more decades, and an error of 0.1 eV is 0.75 decades at 400 °C.", "one pair's passages over the highest saddle": {"100 °C": {"r²SCAN": -33.9, "PBEsol": -32.1, "RPBE": -28.3, "optB86b-vdW": -32.4}, "400 °C": {"r²SCAN": -13.2, "PBEsol": -12.2, "RPBE": -10.1, "optB86b-vdW": -12.4}, "800 °C": {"r²SCAN": -3.6, "PBEsol": -2.9, "RPBE": -1.6, "optB86b-vdW": -3.1}}}, "the lowest form, in r²SCAN": {"form": "The guest lies off the sites, 1.14 Å from the nearest. Empty sites: Nb (1.1 Å from the guest), Nb (1.7 Å from the guest).", "guest's nearest atoms' distances, Å": {"N": [1.74, 1.74, 1.74]}, "guest's Bader charge, e": 2.65, "guest's Bader volume, Å³": 6.6, "guest's moment, μB": 0.0, "relaxation volume, Å³": -5.3, "atoms around the guest (x y z from it, Å)": "N 1.48 -0.85 0.33; N -1.48 -0.85 0.33; N 0.00 1.71 0.33; Nb -1.45 2.53 -1.16; Nb -2.92 -0.01 -1.16; Nb 1.45 2.53 -1.15; Nb -1.47 -2.52 -1.15; Nb 2.92 -0.01 -1.15; Nb 1.47 -2.52 -1.15; N 0.00 1.79 -2.66; N -1.55 -0.90 -2.66; N 1.55 -0.90 -2.66; N -2.92 1.69 0.31; N 2.93 1.69 0.31; N 0.00 -3.38 0.31; Nb -1.45 2.54 1.76; Nb -2.93 -0.02 1.76; Nb 1.45 2.54 1.76; Nb -1.48 -2.53 1.76; Nb 2.93 -0.02 1.76; Nb 1.48 -2.53 1.76"}, "the highest saddle, in r²SCAN": {"on a hop in which": "an atom of Nb moves 3.05 Å and the guest moves 1.62 Å", "guest's nearest atoms' distances, Å": {"N": [1.94, 1.94, 2.31, 2.32]}, "guest's Bader charge, e": 1.27, "guest's Bader volume, Å³": 10.7, "guest's moment, μB": 0.0, "relaxation volume, Å³": -1.9, "atoms around the guest (x y z from it, Å)": "N -0.32 1.46 -1.23; N 1.11 -1.01 -1.23; N -0.32 1.54 1.69; N 1.17 -1.05 1.70; N -1.77 -1.02 -1.48; Nb 2.63 -0.18 0.23; Nb 1.16 2.37 0.23; Nb -0.33 -0.20 -2.72; N -1.78 -1.03 1.90; Nb -1.84 2.30 0.23; Nb 1.07 -2.74 0.23; Nb -2.59 -1.50 0.22; Nb -0.32 -0.19 3.09; N 2.64 1.52 -1.21; N 2.64 1.52 1.64"}, "path": {"about": "Energies here are r²SCAN's with the quicker settings, over form A, which is the lowest with the final ones. These hops can be repeated without end, and each round advances the guest by 2.95 Å along [0 1 0] on average.", "forms": {"A": {"energy, eV": 0.0, "form": "The guest lies off the sites, 1.14 Å from the nearest. Empty sites: Nb (1.1 Å from the guest), Nb (1.7 Å from the guest)."}, "B": {"energy, eV": 0.57, "form": "The guest lies off the sites, 1.47 Å from the nearest. Empty sites: Nb (1.5 Å from the guest), Nb (1.5 Å from the guest)."}, "C": {"energy, eV": 1.99, "form": "The guest is on a site of Nb, 0.66 Å from its centre. Empty or shared sites: Nb (3.5 Å from the guest), Nb (3.5 Å from the guest). An atom of Nb (2.4 Å from the guest) lies off the sites, 2.19 Å from an atom of N."}}, "hops": [{"from": "B", "to": "C", "in which": "the guest moves 2.09 Å and an atom of Nb moves 1.69 Å", "top, eV": 2.23}, {"from": "C", "to": "B", "in which": "the guest moves 2.09 Å and an atom of Nb moves 1.69 Å", "top, eV": 2.23}, {"from": "B", "to": "B", "in which": "an atom of Nb moves 3.05 Å and the guest moves 1.62 Å", "top, eV": 3.49}]}, "run_times": ["r²SCAN relaxation of the perfect supercell, in our DFT code (128 atoms): 78 s on 16 vCPUs (AMD EPYC).", "r²SCAN single points at the full cutoff, on the fine mesh with a search for lower electronic states, and on the coarse mesh, in our DFT code, 5 runs (127 to 128 atoms): 542 to 2,954 s each on 16 vCPUs (AMD EPYC, Intel Xeon).", "single points in PBEsol, RPBE, optB86b-vdW, in our DFT code, 4 runs (127 to 128 atoms): 111 to 2,742 s each on 8 vCPUs (AMD EPYC).", "relaxations of a reference crystal or molecule in each functional, in our DFT code, 8 runs (1 to 8 atoms): 6 to 19 s each on 8 vCPUs (AMD EPYC).", "a search for forms and paths with the learned potential PET-OMat-S 1.0, which only proposes structures (127 atoms): 767 s on 8 vCPUs (AMD EPYC).", "a stretch of the search for the lowest path, which is many r²SCAN relaxations and elastic bands, in our DFT code, 2 runs (127 atoms): 364 to 2,797 s each on 16 vCPUs (AMD EPYC, Intel Xeon).", "r²SCAN single points at the full cutoff, on the fine mesh with a search for lower electronic states, and on the coarse mesh, in our DFT code (127 atoms): 2,564 s on 32 vCPUs (AMD EPYC 9755).", "single points in HSE06, in our DFT code (127 atoms): 53 s on one H100.", "a search for single sites' forms with the learned potential PET-OMat-S 1.0, which only proposes structures, 2 runs (127 to 128 atoms): 56 to 329 s each on 4 vCPUs (AMD EPYC).", "r²SCAN relaxations of one site, in our DFT code, 2 runs (127 to 128 atoms): 82 to 106 s each on 8 vCPUs (AMD EPYC)."]}